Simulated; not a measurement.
{"formula": "Zn2MnTa2O8", "space_group": "C2/c", "property": "magnetic ordering temperature, exchange couplings and magnons", "method": {"name": "r²SCAN+U (U = 1.7 eV on Mn) fit to collinear orders' energies, with a classical Monte Carlo", "program": "The DFT code and UppASD 6.0.2", "known_error": "On oxides and fluorides with a U it was mostly too low, and came within a quarter of the measured ordering temperature for 7 of 9 in our first test but only 1 of 11 in a second, where it gave 0.1 to 2 times the measured one, and it was far too high for a ferromagnetic iodide."}, "notes": ["The couplings are from the energies of collinear orders, with the relaxed crystal held. 13 runs were made, in cells of up to 52 atoms. The k-meshes have 16 to 36 points.", "The magnons are from linear spin-wave theory without anisotropy.", "The Curie–Weiss temperature is much rougher than an ordering temperature, and can have the wrong sign where couplings compete.", "A coupling's neighbours are the number of such pairs that an atom of its first site has, on average.", "With the same couplings, quantum spins S would have mean-field and Curie–Weiss temperatures (S + 1)/S times as large as these classical ones.", "With a U the couplings and magnons may still be too strong. Classical spins order too low, which can hide that in the temperature.", "The values leave out spin–orbit coupling.", "The remaining notes are on the crystal's structure and ground state.", "In our tests on oxides of divalent Mn or Ni, the gap in r²SCAN with a U was mostly too narrow, by up to 1.8 eV.", "r²SCAN+U can choose the wrong magnetic order, or give one to a crystal that really has none."], "caution": "Some of these results are doubtful; see the notes after them.", "structure": {"cell": {"a": 19.35, "b": 5.911, "c": 5.243, "beta": 90.22}, "sites": [["Zn", "8f", 0.22, 0.1522, 0.2341], ["Mn", "4e", 0, 0.156, 0.25], ["Ta", "8f", 0.1173, 0.3404, 0.7339], ["O", "8f", 0.0609, 0.1254, 0.5935], ["O", "8f", 0.0718, 0.3908, 0.0656], ["O", "8f", 0.1805, 0.396, 0.4354], ["O", "8f", 0.1941, 0.1466, 0.8649]], "relaxed_in": "r²SCAN+U (U = 1.7 eV on Mn)", "starting_structure": "a measured one from the Crystallography Open Database"}, "values": {"neel_temperature_K": 3.4, "mean_field_temperature_K": 16, "curie_weiss_temperature_K": -20, "model_keeps_the_order": true, "magnon_bandwidth_meV": 1.4, "fastest_magnon_speed_km_per_s": 0.54, "slowest_magnon_speed_km_per_s": 0.22, "mean_spins_with_what_they_induce_μB": {"Mn": 5.0}, "chief_couplings": [{"pair": "Mn–Mn", "distance_Å": 3.21, "neighbours": 2, "spins": "opposed", "J_meV": -2.23}, {"pair": "Mn–Mn", "distance_Å": 4.84, "neighbours": 2, "spins": "opposed", "J_meV": -0.07}, {"pair": "Mn–Mn", "distance_Å": 5.24, "neighbours": 2, "spins": "parallel", "J_meV": -0.27}, {"pair": "Mn–Mn", "distance_Å": 10.08, "neighbours": 2, "spins": "opposed", "J_meV": -0.02}]}, "ground_state": {"method": "r²SCAN+U", "program": "dft", "energy_above_hull_meV_per_atom": 8, "magnetic_order": "antiferromagnetic"}, "notes_on_the_results": {"notes": ["They are fitted to E = −Σ J e·e over pairs of unit vectors, so a positive J favours parallel spins. There are 5 couplings, out to 10.1 Å, which take in those of longer bonds. Of the couplings, 1 is too small to tell from none, and taken as none. The fit misses the energies by 0.01 meV per spin, where those energies span 4.6 meV per spin.", "All of one atom's couplings add up to: Mn +4.09 meV. In such a sum each counts as positive where it favours this order. In the model, parallel spins lie 4.6 meV per spin above this order, with the structure held.", "In the model this order is stable against every small turn, so no spiral, canting or other order lies lower.", "In one direction its order has next to no stiffness, since its layers or chains are hardly coupled or since couplings cancel, and a lone layer or chain of such spins never quite orders. So the Monte Carlo's figure is only an estimate: the temperature at which the order spreads across the finite sample that was simulated, or across one of its layers. Whether and where the real crystal orders would depend on its anisotropy and on quantum fluctuations, which are left out."]}, "run_times": {"this_property": ["r²SCAN+U single point, 13 runs (spin-polarised): from 9 s (26 atoms, 36 k-points) to 31 s (52 atoms, 16 k-points) on 16 vCPUs, summing to 4.4 min.", "UppASD, classical Heisenberg Monte Carlo temperature scan with the model's ground state and spin waves (2 spins and 8 couplings per cell, supercells of some thousands of spins): 18 s on 16 vCPUs (AMD EPYC).", "Together these used 76 vCPU-minutes."]}}